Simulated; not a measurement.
{"material": "MoRh₃ on ZnTe(001)", "family": "metallic compounds on III–V and II–VI semiconductors", "design": {"semiconductor": "ZnTe", "face": "(001)", "contact": "MoRh3"}, "name": "MoRh₃ on ZnTe(001)", "semiconductor": "ZnTe", "semiconductor_face": "(001)", "contact": "MoRh3", "contact_structure": "relaxed from COD 1523677", "contact_space_group": "P6_3/mmc", "spin": "none, so any magnetic order is left out", "terminating_element": null, "segregated_element": null, "method": "Periodic cells of alternating semiconductor and contact, each with two interfaces and its own orientation of the contact, which takes the strain. The learned potential PET-MAD chose each cell's endings and arrangement. Our DFT code then relaxed all but the semiconductor's middle in r²SCAN (PAW, 480 eV). A barrier joins r²SCAN's Fermi level to the bulk's HSE06 band edges through the electrostatic potential in that middle, with spin–orbit coupling in the valence edge. It and the interface energy are means of the cell's two interfaces. The interface energy is against the bulk semiconductor and the strained contact, whose strain energy is the learned potential's, at the chemical potentials given, which are in the middle of any range that is left free, and against the pure element for any added atoms. That with no reservoir has each cell at the potentials that favour it least, of those that the two crystals allow. A relaxation has settled once its forces are under 0.12 eV/Å and the next step promises under 0.03 eV, or once they are under 0.35 eV/Å and two steps have gained under 0.03 eV.", "check_against_measurements": {"summary": "This method failed its comparison with measurements on such contacts. Against 47 published barriers of cleanly laid contacts on III–V crystals, nearly all pure metals and two on an antimony-covered face, it was 0.30 eV off (root mean square), and 0.19 eV too low on average. The difference between two contacts on one crystal was 0.22 eV off, which is worse than the 0.17 eV of predicting none, though the difference between two semiconductors under one metal did beat that. These compounds, the ordered alloys and interface energies are unchecked. So these values are this method's, and aren't known to be a real contact's.", "properties": {}}, "notes": ["with one cell, the barrier is that of the arrangement found, and another search could give a different one", "every interface is clean and at 0 K; the search lets the outer 3 to 4 Å of each crystal mix, which for a reactive metal can take up most or all of the contact, as that may be only 11 Å thick", "the search is short and can miss the lowest arrangement, and the barriers have no image lowering or band bending", "the k-mesh is shifted to leave out the zone's centre, so states at a band's very edge aren't sampled; a negative barrier means that the Fermi level lies in the band, and its size is rough", "VASP supplied the band edges' small steps from the k-mesh to the true extrema, and the spin–orbit shift", "the comparison with measurements above has no II–VI crystal; in a separate one, electron barriers on ZnS, ZnTe and CdTe were nearly 0.4 eV too low"], "caution": "Some of these results are doubtful; see the notes after them.", "electron_barrier_eV": 1.54, "hole_barrier_eV": 0.41, "hse06_band_gap_eV": 1.96, "interface_energy_J_per_m2": 1.29, "interface_energy_with_no_reservoir_J_per_m2": 1.5, "values_are": "means over the cells", "cells_without_a_result": 0, "barrier_standard_error_eV": 0.57, "barrier_standard_error_is": "from the difference between a cell's two interfaces", "chemical_potentials_against_the_elements_eV": {"Zn": -0.57, "Te": -0.57, "Mo": -0.52, "Rh": -0.17}, "cells": [{"contact_face": "(11-21)", "contact_strains_percent": [2.2, -5.7], "area_angstrom2": 93.5, "formula": "Mo20Rh71Te41Zn40", "electron_barrier_eV": 1.54, "hole_barrier_eV": 0.41, "interface_energy_J_per_m2": 1.29, "rough_electron_barriers_at_the_semiconductors_upper_and_lower_faces_from_the_field_in_its_middle_eV": [2.12, 0.97], "k_mesh": [4, 4, 1], "largest_force_eV_per_angstrom": 0.06, "relaxation_settled": true, "thickest_mixed_layer_angstrom": 1.3, "contact_atoms": 91, "contact_atoms_over_3.6_angstrom_from_the_semiconductors": 54, "structure_from_the_learned_potential": {"lattice_angstrom": [[4.324, 8.647, 0.0], [-8.647, 4.324, 0.0], [3.054, 1.564, 38.1]], "species": ["Rh", "Rh", "Mo", "Rh", "Rh", "Mo", "Rh", "Rh", "Rh", "Rh", "Rh", "Rh", "Rh", "Mo", "Rh", "Mo", "Zn", "Zn", "Rh", "Zn", "Rh", "Rh", "Zn", "Rh", "Zn", "Rh", "Rh", "Te", "Te", "Te", "Te", "Te", "Zn", "Zn", "Zn", "Zn", "Zn", "Te", "Te", "Te", "Te", "Te", "Zn", "Zn", "Zn", "Zn", "Zn", "Te", "Te", "Te", "Te", "Te", "Zn", "Zn", "Zn", "Zn", "Zn", "Te", "Te", "Te", "Te", "Te", "Zn", "Zn", "Zn", "Zn", "Zn", "Te", "Te", "Te", "Te", "Te", "Zn", "Zn", "Zn", "Zn", "Zn", "Te", "Te", "Te", "Te", "Te", "Zn", "Zn", "Zn", "Zn", "Zn", "Te", "Te", "Te", "Te", "Te", "Zn", "Zn", "Zn", "Te", "Te", "Te", "Te", "Te", "Te", "Rh", "Zn", "Rh", "Rh", "Rh", "Rh", "Zn", "Rh", "Rh", "Rh", "Rh", "Mo", "Rh", "Mo", "Rh", "Rh", "Rh", "Rh", "Mo", "Mo", "Rh", "Rh", "Rh", "Rh", "Rh", "Mo", "Mo", "Rh", "Rh", "Rh", "Rh", "Rh", "Rh", "Rh", "Rh", "Mo", "Mo", "Rh", "Rh", "Rh", "Rh", "Mo", "Mo", "Rh", "Rh", "Rh", "Rh", "Rh", "Rh", "Rh", "Rh", "Mo", "Mo", "Rh", "Rh", "Rh", "Rh", "Mo", "Mo", "Rh", "Rh", "Rh", "Rh", "Rh", "Rh", "Rh", "Rh", "Mo", "Mo", "Rh", "Rh"], "cartesian_positions_angstrom": [[-5.71, 7.446, -14.6], [0.774, 9.605, -14.607], [-1.404, 5.243, -14.542], [-0.95, 0.623, -14.589], [1.117, 4.966, -14.553], [-3.542, 11.705, -14.468], [-3.102, 7.137, -14.526], [-5.335, 2.803, -14.476], [-1.895, 2.843, -13.554], [-3.999, 9.319, -13.404], [2.814, 6.841, -13.409], [-3.665, 4.721, -13.36], [-6.337, 4.934, -13.361], [-1.432, 9.111, -13.345], [0.093, 7.146, -13.35], [0.642, 2.566, -13.33], [1.794, 8.949, -12.398], [-4.708, 6.796, -12.327], [-6.345, 8.726, -12.276], [-8.583, 4.396, -12.178], [-0.448, 4.663, -12.208], [-4.071, 2.265, -12.186], [-2.133, 6.646, -12.095], [-2.439, 11.154, -12.055], [1.339, 6.52, -11.244], [-1.134, 2.13, -11.2], [-6.903, 6.352, -11.119], [-2.188, 8.908, -10.351], [-2.183, 4.314, -10.134], [-6.503, 4.106, -9.923], [2.203, 8.686, -9.698], [-6.52, 8.514, -9.698], [-0.174, 8.759, -8.515], [-4.172, 8.65, -8.503], [-0.181, 4.351, -8.372], [-4.317, 4.306, -8.443], [-8.55, 4.262, -8.259], [-0.009, 10.836, -6.89], [-4.286, 6.482, -6.953], [-4.306, 10.716, -6.848], [-0.004, 2.171, -6.859], [-0.042, 6.566, -6.933], [2.162, 6.486, -5.35], [-2.162, 2.162, -5.35], [-2.162, 6.486, -5.35], [-2.162, 10.809, -5.35], [-6.486, 6.486, -5.35], [2.162, 8.647, -3.822], [-2.162, 4.324, -3.822], [-2.162, 8.647, -3.822], [-6.486, 4.324, -3.822], [-6.486, 8.647, -3.822], [-4.324, 8.647, -2.293], [0.0, 0.0, -2.293], [0.0, 4.324, -2.293], [0.0, 8.647, -2.293], [-4.324, 4.324, -2.293], [-4.324, 10.809, -0.764], [0.0, 2.162, -0.764], [0.0, 6.486, -0.764], [0.0, 10.809, -0.764], [-4.324, 6.486, -0.764], [-2.162, 6.486, 0.764], [-2.162, 10.809, 0.764], [-6.486, 6.486, 0.764], [2.162, 6.486, 0.764], [-2.162, 2.162, 0.764], [-2.162, 8.647, 2.293], [-6.486, 4.324, 2.293], [-6.486, 8.647, 2.293], [2.162, 8.647, 2.293], [-2.162, 4.324, 2.293], [0.0, 4.324, 3.822], [0.0, 8.647, 3.822], [-4.324, 4.324, 3.822], [-4.324, 8.647, 3.822], [-8.647, 4.324, 3.822], [0.0, 6.486, 5.35], [0.0, 10.809, 5.35], [-4.324, 6.486, 5.35], [-4.324, 10.809, 5.35], [0.0, 2.162, 5.35], [-6.488, 6.503, 6.954], [2.151, 6.478, 6.954], [-2.144, 2.049, 6.845], [-2.167, 6.595, 6.844], [-2.172, 10.765, 6.903], [-2.02, 4.331, 8.265], [-2.416, 8.633, 8.461], [-6.575, 4.28, 8.426], [2.306, 8.663, 8.476], [-6.368, 8.655, 8.51], [-0.075, 8.849, 9.403], [-4.265, 3.904, 9.462], [0.127, 4.588, 9.889], [-0.976, 2.3, 11.309], [-0.327, 10.696, 11.473], [0.3, 7.0, 11.536], [-4.196, 9.841, 11.703], [-3.296, 5.358, 11.806], [-6.567, 5.496, 11.832], [-0.386, 4.572, 12.473], [-0.281, 0.138, 12.849], [-2.448, 11.565, 12.906], [-4.614, 7.392, 12.925], [1.674, 9.734, 12.929], [-1.858, 7.098, 13.016], [2.065, 4.822, 13.048], [1.187, 7.101, 14.031], [-7.075, 6.732, 14.07], [-5.184, 4.893, 14.109], [-4.842, 10.975, 14.084], [-3.027, 9.171, 14.13], [-2.553, 4.57, 14.154], [-0.96, 2.677, 14.15], [-0.529, 9.037, 14.21], [2.925, 8.906, 15.238], [0.709, 4.625, 15.294], [-3.54, 6.763, 15.295], [-7.497, 4.268, 15.236], [-0.999, 6.478, 15.299], [-1.413, 11.146, 15.368], [-5.349, 8.591, 15.313], [-3.191, 2.154, 15.335], [-5.833, 6.134, 16.449], [0.658, 8.31, 16.473], [-4.042, 4.32, 16.464], [2.415, 6.47, 16.404], [-1.894, 8.633, 16.514], [0.265, 2.124, 16.451], [-1.51, 3.985, 16.531], [-3.706, 10.46, 16.478], [1.938, 4.001, 17.637], [-0.221, 10.506, 17.67], [-6.34, 3.697, 17.649], [0.168, 5.853, 17.662], [-4.183, 7.997, 17.634], [-2.014, 1.522, 17.62], [-2.382, 6.197, 17.663], [4.093, 8.345, 17.644], [-0.324, 3.365, 18.837], [-2.498, 9.864, 18.837], [-7.177, 5.88, 18.831], [-0.694, 8.05, 18.84], [-5.041, 10.195, 18.816], [-2.867, 3.709, 18.846], [-4.657, 5.544, 18.835], [1.826, 7.711, 18.818], [-1.19, 5.588, 19.997], [-3.339, 12.073, 20.01], [-0.808, 0.929, 19.99], [-2.971, 7.42, 20.009], [1.337, 5.24, 19.997], [-5.139, 3.08, 20.013], [-5.51, 7.746, 19.998], [0.974, 9.911, 20.01], [-3.447, 4.943, 21.204], [3.026, 7.107, 21.161], [-1.665, 3.121, 21.203], [-3.827, 9.611, 21.2], [0.477, 7.434, 21.185], [-5.996, 5.265, 21.188], [0.87, 2.775, 21.172], [-1.291, 9.271, 21.186], [-4.297, 7.164, 22.34], [2.184, 9.321, 22.314], [-3.93, 2.502, 22.387], [-6.114, 8.992, 22.305], [-1.774, 6.814, 22.436], [-8.263, 4.64, 22.407], [-0.028, 4.976, 22.32], [-2.167, 11.447, 22.354]]}, "structure_relaxed_in_r2scan": {"lattice_angstrom": [[4.324, 8.647, 0.0], [-8.647, 4.324, 0.0], [3.059, 1.562, 38.108]], "species": ["Rh", "Rh", "Mo", "Rh", "Rh", "Mo", "Rh", "Rh", "Rh", "Rh", "Rh", "Rh", "Rh", "Mo", "Rh", "Mo", "Zn", "Zn", "Rh", "Zn", "Rh", "Rh", "Zn", "Rh", "Zn", "Rh", "Rh", "Te", "Te", "Te", "Te", "Te", "Zn", "Zn", "Zn", "Zn", "Zn", "Te", "Te", "Te", "Te", "Te", "Zn", "Zn", "Zn", "Zn", "Zn", "Te", "Te", "Te", "Te", "Te", "Zn", "Zn", "Zn", "Zn", "Zn", "Te", "Te", "Te", "Te", "Te", "Zn", "Zn", "Zn", "Zn", "Zn", "Te", "Te", "Te", "Te", "Te", "Zn", "Zn", "Zn", "Zn", "Zn", "Te", "Te", "Te", "Te", "Te", "Zn", "Zn", "Zn", "Zn", "Zn", "Te", "Te", "Te", "Te", "Te", "Zn", "Zn", "Zn", "Te", "Te", "Te", "Te", "Te", "Te", "Rh", "Zn", "Rh", "Rh", "Rh", "Rh", "Zn", "Rh", "Rh", "Rh", "Rh", "Mo", "Rh", "Mo", "Rh", "Rh", "Rh", "Rh", "Mo", "Mo", "Rh", "Rh", "Rh", "Rh", "Rh", "Mo", "Mo", "Rh", "Rh", "Rh", "Rh", "Rh", "Rh", "Rh", "Rh", "Mo", "Mo", "Rh", "Rh", "Rh", "Rh", "Mo", "Mo", "Rh", "Rh", "Rh", "Rh", "Rh", "Rh", "Rh", "Rh", "Mo", "Mo", "Rh", "Rh", "Rh", "Rh", "Mo", "Mo", "Rh", "Rh", "Rh", "Rh", "Rh", "Rh", "Rh", "Rh", "Mo", "Mo", "Rh", "Rh"], "cartesian_positions_angstrom": [[-5.706, 7.449, -14.606], [0.797, 9.608, -14.626], [-1.436, 5.23, -14.539], [-0.917, 0.618, -14.592], [1.088, 4.961, -14.553], [-3.54, 11.683, -14.487], [-3.089, 7.137, -14.558], [-5.342, 2.802, -14.475], [-1.896, 2.834, -13.574], [-3.977, 9.314, -13.41], [2.836, 6.813, -13.413], [-3.642, 4.748, -13.316], [-6.337, 4.941, -13.393], [-1.406, 9.109, -13.332], [0.112, 7.146, -13.369], [0.65, 2.592, -13.313], [1.79, 8.898, -12.396], [-4.679, 6.845, -12.321], [-6.386, 8.721, -12.272], [-8.588, 4.357, -12.173], [-0.492, 4.664, -12.208], [-4.027, 2.239, -12.208], [-2.127, 6.654, -12.1], [-2.403, 11.18, -12.072], [1.37, 6.518, -11.235], [-1.16, 2.076, -11.228], [-6.841, 6.333, -11.13], [-2.18, 8.935, -10.383], [-2.146, 4.259, -10.134], [-6.547, 4.102, -9.925], [2.159, 8.687, -9.678], [-6.487, 8.468, -9.698], [-0.201, 8.787, -8.514], [-4.156, 8.666, -8.513], [-0.141, 4.352, -8.365], [-4.325, 4.339, -8.471], [-8.584, 4.264, -8.25], [-0.017, 10.858, -6.897], [-4.279, 6.497, -6.956], [-4.307, 10.721, -6.847], [-0.002, 2.169, -6.854], [-0.047, 6.577, -6.942], [2.162, 6.486, -5.35], [-2.162, 2.162, -5.35], [-2.162, 6.486, -5.35], [-2.162, 10.809, -5.35], [-6.486, 6.486, -5.35], [2.162, 8.647, -3.822], [-2.162, 4.324, -3.822], [-2.162, 8.647, -3.822], [-6.486, 4.324, -3.822], [-6.486, 8.647, -3.822], [-4.324, 8.647, -2.293], [0.0, 0.0, -2.293], [0.0, 4.324, -2.293], [0.0, 8.647, -2.293], [-4.324, 4.324, -2.293], [-4.324, 10.809, -0.764], [0.0, 2.162, -0.764], [0.0, 6.486, -0.764], [0.0, 10.809, -0.764], [-4.324, 6.486, -0.764], [-2.162, 6.486, 0.764], [-2.162, 10.809, 0.764], [-6.486, 6.486, 0.764], [2.162, 6.486, 0.764], [-2.162, 2.162, 0.764], [-2.162, 8.647, 2.293], [-6.486, 4.324, 2.293], [-6.486, 8.647, 2.293], [2.162, 8.647, 2.293], [-2.162, 4.324, 2.293], [0.0, 4.324, 3.822], [0.0, 8.647, 3.822], [-4.324, 4.324, 3.822], [-4.324, 8.647, 3.822], [-8.647, 4.324, 3.822], [0.0, 6.486, 5.35], [0.0, 10.809, 5.35], [-4.324, 6.486, 5.35], [-4.324, 10.809, 5.35], [0.0, 2.162, 5.35], [-6.484, 6.497, 6.96], [2.145, 6.44, 6.949], [-2.147, 2.035, 6.845], [-2.164, 6.599, 6.839], [-2.168, 10.753, 6.905], [-2.019, 4.335, 8.258], [-2.418, 8.624, 8.469], [-6.565, 4.274, 8.43], [2.301, 8.635, 8.462], [-6.352, 8.637, 8.53], [-0.069, 8.817, 9.394], [-4.25, 3.899, 9.469], [0.121, 4.576, 9.873], [-1.006, 2.249, 11.268], [-0.296, 10.678, 11.455], [0.295, 6.896, 11.562], [-4.194, 9.892, 11.705], [-3.376, 5.398, 11.838], [-6.629, 5.501, 11.785], [-0.319, 4.442, 12.483], [-0.296, 0.122, 12.822], [-2.415, 11.58, 12.904], [-4.618, 7.45, 12.925], [1.668, 9.722, 12.952], [-1.876, 7.106, 13.025], [2.087, 4.867, 13.052], [1.194, 7.129, 14.094], [-7.12, 6.777, 14.03], [-5.209, 4.952, 14.075], [-4.81, 10.993, 14.102], [-3.006, 9.178, 14.117], [-2.546, 4.585, 14.152], [-0.982, 2.665, 14.199], [-0.528, 9.026, 14.222], [2.936, 8.925, 15.256], [0.69, 4.626, 15.31], [-3.532, 6.79, 15.282], [-7.487, 4.304, 15.209], [-0.994, 6.478, 15.281], [-1.444, 11.149, 15.36], [-5.35, 8.626, 15.32], [-3.201, 2.159, 15.343], [-5.842, 6.156, 16.42], [0.669, 8.323, 16.504], [-4.055, 4.34, 16.415], [2.42, 6.482, 16.401], [-1.898, 8.656, 16.503], [0.252, 2.139, 16.47], [-1.532, 3.984, 16.533], [-3.71, 10.497, 16.498], [1.937, 4.003, 17.646], [-0.224, 10.52, 17.674], [-6.346, 3.712, 17.639], [0.169, 5.863, 17.662], [-4.182, 8.016, 17.617], [-2.011, 1.532, 17.629], [-2.385, 6.205, 17.645], [4.086, 8.354, 17.662], [-0.324, 3.387, 18.842], [-2.482, 9.869, 18.843], [-7.184, 5.877, 18.826], [-0.702, 8.041, 18.834], [-5.032, 10.202, 18.823], [-2.875, 3.72, 18.84], [-4.661, 5.564, 18.81], [1.823, 7.718, 18.836], [-1.189, 5.597, 19.987], [-3.332, 12.077, 20.011], [-0.81, 0.93, 19.999], [-2.975, 7.429, 20.001], [1.345, 5.256, 19.994], [-5.131, 3.106, 20.012], [-5.516, 7.756, 19.992], [0.97, 9.917, 19.997], [-3.432, 4.954, 21.189], [3.037, 7.116, 21.172], [-1.674, 3.113, 21.202], [-3.83, 9.608, 21.207], [0.478, 7.433, 21.188], [-5.986, 5.27, 21.189], [0.878, 2.781, 21.165], [-1.29, 9.279, 21.176], [-4.285, 7.172, 22.325], [2.202, 9.33, 22.316], [-3.933, 2.492, 22.371], [-6.111, 8.997, 22.309], [-1.771, 6.825, 22.458], [-8.247, 4.647, 22.414], [-0.039, 4.973, 22.3], [-2.172, 11.442, 22.351]]}}], "notes_on_the_results": {"notes": ["at hole barriers under −0.01 eV the Fermi level is inside r²SCAN's own valence band, whose holes may hold the barrier up", "the search could add or remove atoms at the chemical potentials given, as if from a reservoir, and the interface energy includes what that gained; had the two crystals been their only source, with pure elements left over, the same cells would give 1.50 J/m², or less if those elements reacted in turn", "the calculated gap is 0.2 to 0.4 eV narrower than the measured one"]}, "run_times": ["structure search with the learned potential PET-MAD (172 atoms): 1,318 s on 16 vCPUs (AMD EPYC).", "r²SCAN relaxation in our DFT code (172 atoms): 384 s on 16 vCPUs (Intel Xeon).", "r²SCAN single point in our DFT code (172 atoms): 818 s on 60 vCPUs (AMD EPYC)."]}